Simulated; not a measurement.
{"formula": "MnSn2Te3", "space_group": "Pnma", "property": "refractive index and optical absorption", "method": {"name": "r²SCAN+rVV10 by independent particles, moved to HSE06's gap, without excitons, local fields, phonons or spin–orbit coupling", "program": "dft", "known_error": "We have no test on magnets, and in our tests on 54 other crystals with direct gaps over 1.2 eV, it missed the refractive index measured below the gap by 3% on average."}, "notes": ["In a magnet one shift for all transitions is crude, and those within an ion's own shell, which colour many such crystals, are missing. Its magnetic order, with its orbitals, has less symmetry than the given structure, and so adds to any difference between polarisations. Domains, or warmth, would average that part out. If p, d or f levels of Te form a band edge, spin–orbit coupling mixes them, which can brighten a weak or forbidden transition, though not one that parity forbids, and can shrink the spread between polarisations.", "HSE06 can hold up moments and open a false gap in a compound that is really a metal, as many with one d electron or a mixed valence are.", "The onsets share the error of HSE06's gap. In our tests on eight chalcogenides of divalent manganese, HSE06 missed the measured gap by 0.3 eV on average, and was about 1 eV too narrow in the one oxide.", "The remaining notes are on the crystal's structure and ground state.", "Without a U, the gap in r²SCAN+rVV10 of a compound with moments on an open d shell can be several times too narrow.", "r²SCAN+rVV10 can choose the wrong magnetic order, or give one to a crystal that really has none."], "caution": "Some of these results are doubtful; see the notes after them.", "values": {"refractive_index_at_long_wavelengths": 3.82, "electronic_permittivity": 14.6, "refractive_index_at_589_nm": 5.08, "refractive_index_at_589_nm_by_polarisation": {"along a": 5.85, "along b": 4.69, "along c": 4.6}, "birefringence_at_long_wavelengths": 0.421, "birefringence_at_589_nm": 1.249, "abbe_number": null, "onset_of_direct_absorption_at_1_per_μm_eV": 1.15, "onset_above_band_gap_eV": 0.29, "onset_of_direct_absorption_at_10_per_μm_eV": 1.71, "direct_absorption_at_589_nm_per_μm": 38, "efficiency_of_an_ideal_solar_cell_0.5_μm_thick_by_direct_absorption_percent": 22.5}, "structure": {"cell": {"a": 9.376, "b": 4.346, "c": 18.856}, "sites": [["Mn", "4c", 0.1422, 0.25, 0.1431], ["Sn", "4c", 0.0842, 0.25, 0.7493], ["Sn", "4c", 0.2221, 0.25, 0.4871], ["Te", "4c", 0.0007, 0.25, 0.9058], ["Te", "4c", 0.2061, 0.25, 0.283], ["Te", "4c", 0.3997, 0.25, 0.0764]], "relaxed_in": "r²SCAN+rVV10", "starting_structure": "a calculated one from the Alexandria database"}, "ground_state": {"method": "r²SCAN+rVV10", "program": "dft", "energy_above_hull_meV_per_atom": 82, "magnetic_order": "antiferromagnetic"}, "notes_on_the_results": {"notes": ["Every transition is moved up by 0.32 eV, which makes the least direct gap 0.89 eV, as in HSE06. The band gap in HSE06 is 0.86 eV, and without phonons nothing is absorbed between the two.", "The transition across r²SCAN+rVV10's least direct gap is weak: its Kane energy 2|p|²/m is 0.02 eV, as a mean over polarisations (0.00 along a, 0.00 along b and 0.05 along c). The first transition at that point whose mean Kane energy is 1 eV or more lies 0.42 eV higher.", "Some polarisation reaches 1 per μm at 1.13 eV, and at 1.41 eV all of them do, a spread of 0.28 eV. By axis, it is first reached at 1.13 eV along a, 1.14 eV along b and 1.41 eV along c.", "Up to 8 eV, the mean ε₂, smoothed by 0.1 eV, has a peak of 20 at 2.5 eV.", "Light of 589 nm lies above the direct gap, so the index there is the real part of a complex one, which we haven't tested and which can change fast with the wavelength. The mean index doesn't rise from 656 nm to 486, where it is 4.97 and 4.15, so it has no Abbe number.", "Sunlight (AM1.5G) offers 52.1 mA/cm² above the band gap of 0.86 eV, of which a film 500 nm thick on a mirror, with no reflection at its front, absorbs 42.8. With only the radiative loss of a perfect absorber with that gap, a film's efficiency would be 22.5%.", "The order of its spins splits polarisations that the given structure makes alike, so the spread of the onsets is unsure, and the birefringence may owe something to that order."]}, "run_times": {"this_property": ["HSE06 single point with band energies (48 atoms, 4 k-points, bands at 1 k-point, spin-polarised): 2.2 min on 32 vCPUs (Intel Xeon).", "PBEsol+U single point (48 atoms, 4 k-points, spin-polarised): 30 s on 4 vCPUs (AMD EPYC).", "HSE06 single point (48 atoms, 4 k-points, spin-polarised): 1.9 min on 32 vCPUs (Intel Xeon).", "r²SCAN+rVV10 single point with independent-particle optics (48 atoms, 24 k-points, 668 bands, k·p interpolation between the k-points, spin-polarised): 15 min on 16 vCPUs (Intel Xeon).", "r²SCAN+rVV10 single point with independent-particle optics (48 atoms, 24 k-points, 1 k-point for the optics, 117 empty bands, spin-polarised): 5.8 min on 16 vCPUs (AMD EPYC).", "Together these used 7.9 vCPU-hours."]}}